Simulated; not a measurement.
{"formula": "ScMn2", "space_group": "Fd-3m", "property": "magnetic moments under pressure", "method": {"name": "r²SCAN, from cells of slightly less and more volume with the shape and atoms relaxed, at 0 K", "program": "dft", "known_error": "In our tests of r²SCAN on three strongly magnetic metals, the net moment's fall with pressure was within 12% of the measured one in two of them, but three times too small in YFe₂, and in 29 crystals whose d ln m/d ln V was 1 or more, another meta-GGA found no magnetic order in half, and typically differed by a factor of two in the rest."}, "notes": ["r²SCAN can give V, Cr or Mn moments that are too large, or that the real metal lacks, and may then make it far too soft. In one test, on ten metals in which a third or more of the atoms were of those elements and had at least 1 μB, three bulk moduli were 24 to 43% below the measured ones, and the rest within 18%.", "The remaining notes are on the crystal's structure and ground state.", "r²SCAN can give a metal moments that are too large, or that the real one lacks, and can choose the wrong order.", "r²SCAN's large moments on Mn made several metals' volumes over 5% too large in our tests."], "caution": "The crystal's structure or ground state is in some doubt; see the notes after the results.", "values": {"log_moment_slope_with_log_volume": 0.88, "hydrostatic_bulk_modulus_GPa": 62.6}, "structure": {"origin_choice": 2, "cell": {"a": 7.466}, "sites": [["Sc", "8a", 0.125, 0.125, 0.125], ["Mn", "16d", 0.5, 0.5, 0.5]], "relaxed_in": "r²SCAN", "starting_structure": "a calculated one from the Open Quantum Materials Database"}, "ground_state": {"method": "r²SCAN", "program": "dft", "energy_above_hull_meV_per_atom": 0, "magnetic_order": "antiferromagnetic"}, "notes_on_the_results": {"notes": ["With 2% less and more volume (steps of 0.02 in ln V), and the shape and atoms relaxed, in the same magnetic order, the pressure changes by +1.28 and −1.22 GPa, which is a bulk modulus of 62.6 GPa.", "The integral of the spin density's size, which is 2.73 μB per atom, changes by −1.81% when squeezed and by +1.71% when stretched, so d ln m/d ln V is 0.88.", "The remaining notes are on the crystal's structure and ground state.", "In its magnetic order, a distortion shifts atoms by up to 0.08 Å, which is averaged out in the structure that is given."]}, "run_times": {"this_property": ["r²SCAN relaxation in a fixed cell, 5 runs (12 atoms, 490 k-points, spin-polarised): from 40 s (1 step) to 85 s (3 steps) on 16 vCPUs (Intel Xeon), summing to 4.8 min."]}}